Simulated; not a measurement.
{"formula": "RbCoF3", "space_group": "Pm-3m", "property": "the electronic and static permittivities, Born charges and optical vibrations at Γ", "method": {"name": "the dielectric response, starting from the crystal as relaxed in PBE+U (U = 3.32 eV on Co)", "program": "our DFT code", "run_in": "PBE+U", "as_run": ["Our DFT code calculated the response to a field and the vibrations at Γ by perturbation theory in PBE+U, for the relaxed crystal, in its magnetic order and averaged over that order's domains."], "by_quantity": ["birefringence: PBE+U, of the electrons alone, at long wavelengths; in size", "refractive index: PBE+U, of the electrons alone, at long wavelengths"], "in_general": "Perturbation theory gives the electronic permittivity and, except in most magnets, the Born charges. Where it can't take the ground state's functional, another stands in. Harmonic vibrations give the ions' part. Against measurements, r²SCAN's electronic permittivity was typically 5% off (HSE06's 2%), at worst 31% high or 66% low, and the top frequency 3%. Across 120 crystals, r²SCAN's static permittivity was typically 4% off below 20, and 21% above. Our DFT code gives the electrons' response and force constants. A repeat uses VASP. Our own scripts take slopes where runs give only forces or Berry phases, impose symmetry and sum rules, find the modes, and apply Gonze and Lee's formulas."}, "notes": ["Our DFT code calculated the response to a field and the vibrations at Γ by perturbation theory in PBE+U, for the relaxed crystal, in its magnetic order and averaged over that order's domains."], "structure": {"cell": {"a": 4.196}, "sites": [["Rb", "1a", 0, 0, 0], ["Co", "1b", 0.5, 0.5, 0.5], ["F", "3c", 0, 0.5, 0.5]], "relaxed_in": "PBE+U (U = 3.32 eV on Co)", "starting_structure": "a calculated one from the Materials Cloud three-dimensional crystals database, as copied in the data set Massive Atomic Diversity"}, "values": {"electronic_permittivity": 2.56, "static_permittivity": 7.7, "refractive_index": 1.601, "birefringence": 0, "lowest_optical_vibration_at_Γ_in_cm⁻¹": 112, "highest_vibration_at_Γ_without_the_longitudinal_shift_in_cm⁻¹": 336, "highest_vibration_at_Γ_with_the_longitudinal_shift_in_cm⁻¹": 427}, "notes_on_the_results": {"notes": ["Electronic permittivity ε∞, with the ions held: 2.56. Well below the gap and above the vibrations, the mean gives a refractive index of 1.601.", "Born charges in e, as means over directions: Rb +1.26, Co +2.36, F −1.21 (principal values −1.85, −0.89 and −0.89).", "Static permittivity, with the ions free and the cell held: 7.73. Of the 5.17 that the ions add to the mean, 2.92 comes from the vibration at 209 cm⁻¹ (kinetic energy 64% F and 36% Co), 1.30 from that at 112 cm⁻¹ (57% Rb, 25% Co and 17% F) and 0.94 from that at 336 cm⁻¹ (90% F). The polar vibrations' mean frequency, weighted by what each adds and taken over inverse squares, is 169 cm⁻¹.", "Optical vibrations at Γ, without the longitudinal shift, in cm⁻¹: 112* (×3), 177 (×3), 209* (×3), 336* (×3). Those marked * are infrared-active. The lowest one's kinetic energy is 57% Rb, 25% Co and 17% F, and the highest one's 90% F. With the field that a long polar wave brings, the highest frequency in any direction is 427 cm⁻¹, and that vibration's kinetic energy is 75% F and 23% Co."]}, "run_times": {"this_calculation": ["Our DFT code, PBE+U DFPT Γ-point phonons, permittivity and Born charges with their ground state (10 atoms, 4×4×4 k-mesh, spin-polarised): 80 s on 16 vCPUs (Intel Xeon)."]}}